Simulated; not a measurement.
{"formula": "Cr5Al8", "space_group": "I-43m", "property": "altermagnetism and spin splitting", "method": {"name": "r²SCAN", "program": "dft", "known_error": "Its classing of a given order agreed with a second analysis for all 137 antiferromagnets in our tests, so it is as sure as the calculated order and structure."}, "notes": ["The remaining notes are on the crystal's structure and ground state.", "r²SCAN puts the magnetic metals Cr, Fe and Co too low in energy beside many of their compounds, so one that has been made can seem unstable, most of all where that element is among its competing phases.", "r²SCAN can give a metal moments that are too large, or that the real one lacks, and can choose the wrong order.", "r²SCAN's large moments on Cr made several metals' volumes over 5% too large in our tests."], "structure": {"cell": {"a": 9.129}, "sites": [["Cr", "8c", 0.1703, 0.1703, 0.1703], ["Cr", "12e", 0.3474, 0, 0], ["Al", "8c", 0.388, 0.388, 0.388], ["Al", "24g", 0.182, 0.182, 0.4718]], "relaxed_in": "r²SCAN", "starting_structure": "a calculated one from the Open Quantum Materials Database"}, "values": {"is_altermagnet": false, "largest_spin_moment_within_a_sphere_μB": 2.85}, "ground_state": {"method": "r²SCAN", "program": "dft", "energy_above_hull_meV_per_atom": 61, "magnetic_order": "antiferromagnetic"}, "notes_on_the_results": {"notes": ["In the calculated order, spins are opposed in all of the Cr1–Cr2 pairs at 2.73 Å and in none of the Cr2–Cr2 pairs at 2.79 Å. An element's sites are numbered as they come in the structure. The real crystal's pattern can be another.", "It isn't an altermagnet, since a translation takes one spin's atoms to the other's, which makes the two spins' bands the same at every k-point. None of the orders that were searched is one."]}}